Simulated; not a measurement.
{"formula": "LaCo6Zn6", "space_group": "Immm", "property": "orbital make-up of the electronic states", "method": {"name": "r²SCAN, with Löwdin's projections of the states", "program": "our DFT code", "known_error": "In our tests on 61 crystals, our DFT code and VASP agreed within 0.05 eV on a centre and 1 point on a share nine times in ten, but another choice of orbitals often changes a share by 10 to 60% of itself, and typically moves a centre by 0.1 eV, or by 0.3 for an early metal's d and 0.7 for a metal's p."}, "notes": ["Our DFT code projects the states on free atoms' orbitals, made orthogonal by Löwdin's method, and our own script averages over energy, so counts and shares are approximate.", "A shell's centre is the mean energy of the middle 80% of its filled states, over all its element's atoms, and its marks are the means around their 10% and 90% points. Its count includes its share of the bonds, so a formally empty shell has one too.", "In our tests against measurement (in arXiv:1505.05245 and arXiv:2007.11150), r²SCAN put the d states of Zn and Cd 1.6 to 3.2 eV too high.", "Energies are from the Fermi level, and states are counted down to −12 eV, or −17 for La 5d and Zn 3d. A shell may have gaps between its marks, so its centre is a mean and needn't be a level. Weight in a distant band can pull a mark far out, and the centre too.", "Densities of states are of both spins, and are converged to about 5%, except beside narrow peaks and in dips. Those at the Fermi level are averaged over about 0.1 eV, so beside a steep edge they take in its tail.", "The d shell of La is wide enough to take in part of the neighbours' states, so its weight in the filled states and at the Fermi level can be too high.", "The f shell of La is empty in the free atom, so its count is mixed in from other states, and its weight in the filled states and at the Fermi level depends much on the projection.", "The remaining notes are on the crystal's structure and ground state.", "r²SCAN puts the magnetic metals Cr, Fe and Co too low in energy beside many of their compounds, so one that has been made can seem unstable, most of all where that element is among its competing phases.", "r²SCAN can give a metal moments that are too large, or that the real one lacks, and can choose the wrong order."], "caution": "Some of these results are doubtful; see the notes after them.", "structure": {"cell": {"a": 4.881, "b": 8.675, "c": 8.584}, "sites": [["La", "2a", 0, 0, 0], ["Co", "4h", 0, 0.2579, 0.5], ["Co", "8k", 0.25, 0.25, 0.25], ["Zn", "4g", 0, 0.3421, 0], ["Zn", "4i", 0, 0, 0.3536], ["Zn", "4j", 0.5, 0, 0.2166]], "relaxed_in": "r²SCAN", "starting_structure": "a guess, made by putting other elements into a known structure and scaling its cell"}, "values": {"filled_shells": {"La 5d": {"electrons_per_atom": 2.9, "centre_eV": -2.81, "lower_mark_eV": -6.4, "upper_mark_eV": -0.6}, "La 4f": {"electrons_per_atom": 0.2, "centre_eV": -1.73, "lower_mark_eV": -5.1, "upper_mark_eV": -0.3}, "Co 3d": {"electrons_per_atom": 7.9, "centre_eV": -2.41, "lower_mark_eV": -4.1, "upper_mark_eV": -0.9}, "Zn 3d": {"electrons_per_atom": 10.0, "centre_eV": -7.54, "lower_mark_eV": -8.0, "upper_mark_eV": -7.1}}, "states_at_the_fermi_level_per_eV_per_atom": 0.36, "mean_states_per_eV_per_atom_in_ranges_from_the_fermi_level": {"−1.5 to 0 eV": 0.72, "−0.3 to 0 eV": 0.35, "0 to 0.3 eV": 0.5, "0 to 1.5 eV": 0.7}, "shares_at_the_fermi_level_percent": {"Co 3d": 44, "La 5d": 13, "La 4f": 1, "Zn 3d": 1, "the rest": 40}, "states_at_the_fermi_level_per_eV_per_atom_of_its_element": {"La 5d": 0.61, "La 4f": 0.059, "Co 3d": 0.35, "Zn 3d": 0.009}}, "ground_state": {"method": "r²SCAN", "program": "our DFT code", "energy_above_hull_meV_per_atom": 66, "magnetic_order": "ferromagnetic"}, "notes_on_the_results": {"notes": ["Within 1.5 eV of the Fermi level the density of states, per eV and atom and averaged over about 0.1 eV, is highest (1.20) at the lower end of that range. Within 1.5 eV of the Fermi level it is lowest (0.29) at −0.10 eV.", "The rest of the states lies in shells that aren't named, such as most elements' outer s, or in no orbital, as between the atoms. At the Fermi level it is so large that the named shells are a poor description. Most metals' empty p shells aren't projected on, so their neighbours' counts and shares take in part of that weight."]}, "run_times": {"this_property": ["Our DFT code, r²SCAN single point with density of states (13 atoms, 9×9×9 k-mesh, 16×16×16 k-mesh for the density of states, spin-polarised): 5.5 min on 16 vCPUs (Intel Xeon)."]}}